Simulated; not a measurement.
{"material": "amorphous SiO₂/largely crystalline HfO₂ with an oxide layer of 75% Ti and 25% Y", "family": "dipole layers between amorphous silica and largely crystalline hafnia", "design": {"dopant": "Ti", "codopant": "Y", "share": 25}, "added_cations_1e14_per_cm2": {"Ti": 5.44, "Y": 1.81}, "method": "Learned potentials made this structure. NEP89 quenched the two films, and PET-MAD relaxed them, and then, with every mass set to 25 u, melted the middle of the stack at 5000 K, held it at 3200 K for 4.5 ps, cooled it to 1400 K in 9 ps and then to 100 K, and relaxed it. r²SCAN at 500 eV (PAW, Γ point, dipole correction) then relaxed it for up to 12 steps, towards 0.12 eV/Å. Atoms tagged 0 stayed where the potentials put them, and those tagged 2 moved as one body. The undoped stacks' and crystalline oxides' values were calculated beforehand in the DFT code, with the same PAW files. A threshold shift is the vacuum step of a blank, which is the same stack with a layer of HfO₂, less this stack's.", "check_against_measurements": "This method missed its check: for six elements, differences between mean shifts were 0.32 V off, where 0.25 was allowed and predicting no change gives 0.44. That supports a large change's direction, and not its size. The other quantities are unchecked. Measured with Ti alone, in other stacks: about +0.25 V for 1 nm of its oxide (Maeng et al., Applied Physics Letters 96, 082905, 2010). Measured with Y alone, in other stacks: −0.14 V for 0.1 nm of its oxide, and −0.22 V for 0.7 nm (Zheng et al., IEEE Transactions on Electron Devices, 2022).", "limits": "There is no silicon channel, gate metal or fixed charge, and the layer was put at the interface by hand. The potentials have no explicit long-range electrostatics. PET-MAD's energies favour large dipoles more than r²SCAN's do, so it probably exaggerates differences between layers. The slab's free faces can set its gap. The melt's height is fixed by an assumed volume for each oxide, which the added thickness mostly repeats.", "note": "This is one small glass. Its step scatters from glass to glass by 0.6 to 1.2 V, depending on the layer, so only the mean of many is a prediction. A state's shares are as the DFT code divides it among the atoms, and another division would give other shares.", "zero_of_the_shifts": "The blank only adds HfO₂ to HfO₂, which should shift nothing, yet its vacuum step lies 0.26 ± 0.05 V from that of the stack with no layer, for an unknown cause. So the zero of these shifts is unsure by about that much, and those from the blank were mostly more negative than the measured ones. This layer's mean shift is negative from the blank and positive from the stack with no layer, so the calculation doesn't show which way it moves a threshold.", "threshold_shift_of_all_cells_V": {"mean": -0.105, "standard_error": 0.063, "cells": 127, "mean_from_the_stack_with_no_layer": 0.158}, "r2SCAN": {"vacuum_step_hafnia_less_silica_eV": -1.721, "slab_gap_eV": 3.079, "highest_filled_state_shares": {"O": 0.96, "Si": 0.0, "Hf": 0.04, "Ti": 0.0, "Y": 0.0}, "lowest_empty_state_shares": {"O": 0.21, "Si": 0.0, "Hf": 0.04, "Ti": 0.75, "Y": 0.0}, "threshold_shift_V": -0.223, "largest_force_left_eV_per_angstrom": 0.115, "dopants": {"Ti": {"effective_coordination_number": 4.71, "oxygen_bond_angstrom": 1.886, "share_of_its_oxygens_on_Si": 0.44, "share_of_its_oxygens_on_Hf": 0.64}, "Y": {"effective_coordination_number": 4.54, "oxygen_bond_angstrom": 2.263, "share_of_its_oxygens_on_Si": 0.67, "share_of_its_oxygens_on_Hf": 0.44}}, "Si_O_Si_bridges": 36, "oxygens_on_one_Si": 24, "O_O_bonds": 0}, "structure_from_the_learned_potentials": {"cell_angstrom": [10.5, 10.5, 29.0], "elements": "O O O O O Si Si O Si Si Si Si O O O O O O Si O O O Si O Si Si O Si Si O O O O O O Si O O O O Si O O O O Si Si Si O O O Si Si Si O O O O O O O Si O O O Si O O Si Si O O Hf Hf O Hf Hf O Hf O O O O O Hf O O O O Hf O O Hf Hf Hf Hf Hf O Hf O O Hf Hf O O O O O O O O Hf O O Hf O Hf O O O O O Hf O O Hf O O O O O Hf O O O O Hf O Hf O O O Hf O O Ti O O Ti Y O Ti O O O Ti O O Y O O Ti O Ti O O O", "tags": "11100010101011010011110001001100010111001110101101010011110111000111000021212112221112111112212111112221211122222222222121111112212221112112122211111111111111111111111", "positions_angstrom": [[7.419, 0.505, 9.914], [1.155, 7.872, 9.706], [8.261, 7.086, 12.662], [3.056, 2.138, 5.328], [9.836, 2.84, 7.621], [6.588, 8.017, 8.577], [8.411, 5.879, 11.622], [6.633, 6.939, 7.373], [2.701, 8.226, 9.342], [5.746, 5.693, 6.885], [5.511, 4.982, 12.007], [9.728, 3.36, 6.066], [9.451, 9.565, 10.555], [6.607, 6.123, 15.635], [7.892, 8.933, 8.423], [1.021, 6.019, 13.998], [4.562, 0.267, 6.495], [6.863, 2.815, 7.561], [4.976, 7.561, 11.124], [4.168, 7.421, 15.191], [0.7, 1.621, 9.782], [6.276, 7.6, 10.118], [1.737, 2.535, 6.162], [1.404, 1.349, 7.238], [3.181, 6.99, 6.741], [0.374, 6.44, 9.946], [0.522, 5.616, 8.57], [4.098, 9.515, 7.362], [8.694, 1.571, 16.092], [7.465, 10.177, 12.588], [2.936, 9.624, 8.513], [5.341, 8.984, 8.251], [10.031, 4.957, 6.191], [8.578, 1.377, 14.492], [1.696, 6.51, 6.34], [4.663, 2.267, 11.159], [3.653, 8.345, 10.644], [4.553, 5.994, 11.201], [3.284, 7.019, 8.375], [5.412, 4.876, 8.247], [7.294, 0.85, 11.479], [5.382, 8.076, 12.616], [0.373, 6.523, 18.461], [1.871, 3.975, 6.93], [5.671, 1.163, 11.854], [6.883, 3.196, 5.966], [2.026, 10.083, 13.477], [3.684, 7.307, 16.74], [3.531, 8.483, 6.239], [10.283, 3.691, 14.337], [0.426, 2.668, 5.206], [2.767, 3.429, 16.11], [5.512, 3.273, 8.361], [0.095, 1.511, 8.193], [9.268, 6.465, 10.328], [6.998, 5.097, 11.342], [1.071, 5.756, 11.232], [9.333, 4.66, 12.252], [6.562, 4.777, 5.836], [8.299, 2.06, 11.84], [1.289, 0.586, 12.359], [8.633, 10.078, 9.281], [9.449, 0.382, 8.095], [4.343, 6.039, 6.161], [8.344, 2.953, 5.358], [1.549, 1.761, 11.206], [5.464, 2.717, 9.843], [4.296, 8.435, 17.677], [0.892, 5.282, 7.031], [4.426, 1.811, 6.119], [4.299, 2.592, 7.542], [5.72, 2.302, 5.271], [7.415, 1.762, 23.364], [9.114, 10.4, 18.286], [2.162, 0.618, 23.784], [0.624, 8.181, 19.649], [3.914, 1.769, 23.364], [9.03, 1.657, 19.425], [5.825, 4.074, 15.236], [2.159, 5.872, 23.792], [0.411, 3.022, 21.785], [9.162, 8.312, 23.733], [5.596, 1.905, 15.431], [7.26, 3.638, 13.932], [5.028, 1.801, 17.411], [5.666, 0.618, 23.787], [5.793, 9.363, 20.128], [1.672, 4.628, 16.379], [3.507, 3.184, 17.56], [8.031, 7.472, 16.185], [9.557, 8.193, 15.058], [0.409, 5.547, 21.977], [3.909, 7.022, 23.361], [0.981, 7.759, 14.935], [9.162, 9.68, 22.255], [7.336, 2.718, 19.783], [7.309, 7.944, 19.698], [2.222, 9.434, 20.142], [1.683, 0.506, 16.955], [6.724, 8.638, 15.003], [9.159, 5.87, 23.794], [0.411, 1.765, 23.364], [5.663, 9.683, 22.259], [5.972, 4.313, 19.954], [5.661, 5.874, 23.791], [9.14, 9.44, 20.102], [6.08, 3.886, 17.29], [2.073, 7.344, 16.607], [7.414, 0.297, 21.966], [5.661, 3.06, 23.739], [9.163, 3.057, 23.747], [2.161, 9.686, 22.255], [2.158, 8.313, 23.727], [0.411, 8.273, 21.774], [7.412, 7.019, 23.364], [0.411, 0.3, 21.969], [9.161, 4.429, 22.272], [7.421, 3.02, 21.785], [5.658, 8.314, 23.733], [2.49, 6.999, 19.527], [3.912, 8.274, 21.775], [3.612, 10.288, 13.497], [0.346, 2.823, 19.652], [1.901, 4.216, 20.021], [3.643, 0.439, 17.281], [2.034, 5.35, 18.399], [3.176, 1.737, 10.893], [7.416, 8.269, 21.777], [3.911, 5.546, 21.978], [1.912, 2.111, 15.763], [3.915, 0.3, 21.971], [5.662, 4.434, 22.269], [2.164, 3.06, 23.739], [5.506, 6.898, 19.624], [8.996, 4.206, 20.057], [5.937, 1.586, 19.163], [0.41, 7.021, 23.361], [4.036, 5.861, 17.538], [3.994, 8.449, 19.657], [9.16, 0.613, 23.785], [9.12, 6.908, 20.022], [7.414, 5.546, 21.978], [2.159, 4.433, 22.268], [3.914, 3.022, 21.782], [3.851, 3.975, 15.055], [0.662, 4.753, 12.702], [1.207, 8.669, 13.091], [8.795, 3.16, 16.45], [5.708, 7.247, 14.27], [5.67, 0.077, 14.005], [10.044, 0.833, 16.647], [9.265, 5.603, 18.757], [1.59, 9.901, 15.108], [1.239, 1.452, 18.698], [4.767, 3.553, 12.121], [8.738, 2.931, 13.398], [0.402, 9.399, 18.046], [7.613, 0.842, 17.067], [9.312, 8.959, 12.573], [5.521, 5.476, 13.551], [7.973, 8.678, 17.837], [5.748, 5.358, 18.496], [7.472, 6.164, 18.241], [10.226, 4.295, 16.103], [1.24, 3.138, 11.997], [0.073, 4.129, 18.127], [9.382, 5.853, 16.464]]}, "structure_after_r2SCAN": {"cell_angstrom": [10.5, 10.5, 29.0], "elements": "O O O O O Si Si O Si Si Si Si O O O O O O Si O O O Si O Si Si O Si Si O O O O O O Si O O O O Si O O O O Si Si Si O O O Si Si Si O O O O O O O Si O O O Si O O Si Si O O Hf Hf O Hf Hf O Hf O O O O O Hf O O O O Hf O O Hf Hf Hf Hf Hf O Hf O O Hf Hf O O O O O O O O Hf O O Hf O Hf O O O O O Hf O O Hf O O O O O Hf O O O O Hf O Hf O O O Hf O O Ti O O Ti Y O Ti O O O Ti O O Y O O Ti O Ti O O O", "tags": "11100010101011010011110001001100010111001110101101010011110111000111000021212112221112111112212111112221211122222222222121111112212221112112122211111111111111111111111", "positions_angstrom": [[7.373, 0.47, 9.87], [1.123, 7.927, 9.633], [8.15, 7.019, 12.64], [3.056, 2.138, 5.328], [9.836, 2.84, 7.621], [6.588, 8.017, 8.577], [8.396, 5.856, 11.549], [6.633, 6.939, 7.373], [2.687, 8.232, 9.322], [5.746, 5.693, 6.885], [5.538, 4.961, 11.876], [9.728, 3.36, 6.066], [9.441, 9.585, 10.55], [6.798, 6.072, 15.482], [7.892, 8.933, 8.423], [1.032, 6.031, 13.924], [4.562, 0.267, 6.495], [6.863, 2.815, 7.561], [4.958, 7.567, 11.075], [4.378, 7.4, 14.959], [0.706, 1.625, 9.753], [6.275, 7.59, 10.103], [1.737, 2.535, 6.162], [1.404, 1.349, 7.238], [3.181, 6.99, 6.741], [0.362, 6.499, 9.9], [0.522, 5.616, 8.57], [4.098, 9.515, 7.362], [8.911, 1.624, 15.911], [7.495, 10.191, 12.548], [2.936, 9.624, 8.513], [5.341, 8.984, 8.251], [10.031, 4.957, 6.191], [8.836, 1.385, 14.316], [1.696, 6.51, 6.34], [4.686, 2.248, 11.121], [3.619, 8.343, 10.638], [4.549, 5.999, 11.15], [3.284, 7.019, 8.375], [5.412, 4.876, 8.247], [7.314, 0.848, 11.426], [5.435, 8.122, 12.524], [0.64, 6.482, 18.238], [1.871, 3.975, 6.93], [5.715, 1.188, 11.847], [6.883, 3.196, 5.966], [2.069, 10.08, 13.328], [3.905, 7.302, 16.501], [3.531, 8.483, 6.239], [10.44, 3.667, 14.14], [0.426, 2.668, 5.206], [2.943, 3.422, 15.882], [5.512, 3.273, 8.361], [0.095, 1.511, 8.193], [9.264, 6.548, 10.315], [7.018, 5.048, 11.177], [1.103, 5.842, 11.17], [9.391, 4.678, 12.134], [6.562, 4.777, 5.836], [8.373, 2.039, 11.678], [1.315, 0.62, 12.282], [8.626, 10.08, 9.267], [9.449, 0.382, 8.095], [4.343, 6.039, 6.161], [8.344, 2.953, 5.358], [1.599, 1.772, 11.128], [5.516, 2.694, 9.827], [4.557, 8.421, 17.423], [0.892, 5.282, 7.031], [4.426, 1.811, 6.119], [4.299, 2.592, 7.542], [5.72, 2.302, 5.271], [7.644, 1.747, 23.108], [9.31, 10.413, 18.074], [2.391, 0.604, 23.527], [0.849, 8.159, 19.396], [4.144, 1.754, 23.107], [9.253, 1.668, 19.215], [6.003, 4.05, 15.08], [2.388, 5.857, 23.535], [0.641, 3.007, 21.529], [9.391, 8.297, 23.476], [5.739, 1.878, 15.299], [7.386, 3.574, 13.76], [5.182, 1.822, 17.267], [5.896, 0.603, 23.53], [6.017, 9.352, 19.875], [1.876, 4.648, 16.122], [3.645, 3.222, 17.364], [8.168, 7.457, 16.043], [9.661, 8.213, 14.909], [0.639, 5.532, 21.72], [4.139, 7.007, 23.105], [1.088, 7.783, 14.82], [9.392, 9.665, 21.998], [7.553, 2.743, 19.505], [7.52, 7.94, 19.468], [2.434, 9.422, 19.878], [1.87, 0.51, 16.775], [6.897, 8.61, 14.865], [9.389, 5.855, 23.538], [0.64, 1.75, 23.108], [5.893, 9.668, 22.002], [6.19, 4.336, 19.742], [5.891, 5.859, 23.534], [9.362, 9.44, 19.866], [6.279, 3.832, 17.145], [2.294, 7.351, 16.406], [7.644, 0.282, 21.71], [5.891, 3.045, 23.482], [9.392, 3.042, 23.49], [2.39, 9.671, 21.999], [2.388, 8.298, 23.471], [0.64, 8.258, 21.518], [7.642, 7.004, 23.107], [0.64, 0.285, 21.712], [9.391, 4.414, 22.015], [7.651, 3.005, 21.529], [5.887, 8.3, 23.477], [2.739, 6.988, 19.265], [4.142, 8.259, 21.519], [3.652, 10.277, 13.331], [0.568, 2.818, 19.418], [2.129, 4.209, 19.79], [3.835, 0.43, 17.091], [2.31, 5.315, 18.162], [3.216, 1.705, 10.81], [7.646, 8.254, 21.52], [4.14, 5.531, 21.722], [2.1, 2.1, 15.549], [4.145, 0.285, 21.714], [5.891, 4.419, 22.012], [2.393, 3.045, 23.482], [5.71, 6.895, 19.391], [9.23, 4.223, 19.806], [6.14, 1.588, 18.994], [0.639, 7.006, 23.104], [4.271, 5.854, 17.28], [4.206, 8.46, 19.4], [9.39, 0.598, 23.528], [9.367, 6.93, 19.752], [7.643, 5.531, 21.721], [2.388, 4.418, 22.011], [4.143, 3.007, 21.525], [4.039, 3.952, 14.844], [0.742, 4.778, 12.593], [1.247, 8.668, 12.963], [8.978, 3.22, 16.244], [5.943, 7.211, 14.075], [5.682, -0.001, 13.94], [10.26, 0.912, 16.491], [9.52, 5.604, 18.506], [1.682, 9.896, 14.964], [1.48, 1.422, 18.531], [4.747, 3.564, 12.039], [8.877, 2.908, 13.203], [0.584, 9.374, 17.789], [7.831, 0.89, 16.881], [9.28, 8.91, 12.547], [5.681, 5.44, 13.411], [8.128, 8.722, 17.637], [5.975, 5.381, 18.282], [7.692, 6.181, 18.019], [10.445, 4.339, 15.871], [1.319, 3.182, 11.858], [0.313, 4.093, 17.869], [9.596, 5.89, 16.305]]}, "run_times": ["melt and quench of 2 cells with the learned potential PET-MAD, 64 runs (167 atoms): 3,027 to 7,310 s each on 4 vCPUs (AMD EPYC, Intel Xeon).", "r²SCAN relaxation, 128 runs (167 atoms): 113 to 884 s each on 16 vCPUs (AMD EPYC, Intel Xeon).", "HSE06 single point, 4 runs (167 atoms): 478 to 940 s each on 16 vCPUs (AMD EPYC, Intel Xeon)."]}